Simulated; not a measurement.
{"property": "core-level binding energies and their shifts (XPS)", "surface": "bare GaN(10-10)", "species": "What this step leaves on the surface.", "step": "Dissociative adsorption, on bare GaN(10-10): N₂H₄ dissociates at a bond to H", "equation": "N₂H₄ → NHNH₂* + H*", "notation": "A star marks what is bound to the surface.", "molecules": ["N₂H₄, hydrazine"], "structure_from": "r²SCAN+rVV10 in our DFT code relaxed it, after a search with a learned potential. In that functional the step's energy is -3.12 eV, where a negative one is downhill. That doesn't show that the step occurs, and the product may have lower forms.", "series": ["Core levels after a step on several surfaces: N₂H₄ dissociates at a bond to H, changing the surface", "Core levels after a step on bare GaN(10-10): HY dissociates at a bond to H, changing the molecule HY"], "slab": "The slab was cut from the bulk crystal, with 4 bilayers and a bare, relaxed back. The lowest 2 are held. Here its cell has 48 Ga, 50 N and 4 H in all, on 0.99 nm², which makes 1.01 of the added species per nm².", "definition": "A binding energy is the energy that takes one electron out of that atom's core shell, with the other electrons relaxed and the nuclei held, as in the main line of an X-ray photoelectron spectrum (XPS). It counts from the clean face's vacuum level, with the substrate's own lines held where they are on the clean face, as spectra are aligned in practice. A measured spectrum counts from the sample's Fermi level, and so lies several eV lower, so it's the distances between the lines here, the substrate's included, that compare with one. A shift is this line less the other, so that a positive one is a higher binding energy. Its initial-state part is the change in the depth of the shell's Kohn–Sham level without a hole, and its final-state part is the rest, which is negative where the hole is better screened. Satellites, multiplets and vibrations are left out.", "method": "Plane-wave PAW DFT in VASP 6.6.1, in r²SCAN, HSE06 and PBEsol, all on that one structure, with a cutoff of 450 eV, real-space projectors, Gaussian smearing of 0.05 eV, the Γ point, and the Coulomb kernel cut off across the vacuum. The PAW files are Ga_d, N_GW and H. Each energy is the difference of two self-consistent total energies, with and without the hole (ΔSCF). The hole is spherical and has no spin, and the rest of the core is frozen. The runs have no spin. The electron leaves the slab. Our own classical correction turns the thin slab, with a hole in every cell, into a thick solid with one hole. It treats the hole as a charge in a layered dielectric (after Komsa and Pasquarello, Phys. Rev. Lett. 110, 095505, 2013), whose permittivity is the slab's own answer to a field in r²SCAN. With a hole the bands' fillings are held, with few or no empty bands, so VASP's warnings of too few bands and of their order are expected. The energy is minimised until a step gains under 3 meV, or for at most 16 steps (twice, if those still gain over 30), in PBEsol from the ground state's orbitals, and then in each other functional from the last one's. That aims at the state which grows out of the ground state, though where the hole pulls an empty level down, electrons can drift into it. Charges are Bader's, from critic2, and count the hole's own. They're only a rough guide to a shift, since a hole makes its atom's basin swell, and the border between two atoms of one element moves easily. So a species' gain of Bader electrons overstates what the hole draws from the slab, most of all where its atom is bonded to the surface. A bond here is a distance within about 0.4 Å of the sum of two covalent radii.", "scale": "The calculation gives only differences, so each functional is made to match one measured line of each element, which no shift depends on: N 1s at 405.52 eV in NH3 gas (as given by Jana and Herbert, 2023); Ga 2p3/2 at 1116.4 eV from the Fermi level in gallium (as given by the X-Ray Data Booklet), with HSE06 made to match r²SCAN on GaMe3 gas instead. ", "known_errors": "Our lab check was on OH, water and small molecules on oxides, half of them on TiO₂. r²SCAN missed 14 measured shifts between two lines of one element in one sample by 0.30 eV on average, or 11% of their mean size (HSE06 by 0.31 eV and PBEsol by 0.29 eV), and by 1.1 at most, and had the right sign in 14 of the 14 of 0.2 eV or more. It missed 4 distances between lines of unlike elements by 0.34 eV on average, or 0.16% (HSE06 by 0.26 eV and PBEsol by 0.53 eV), and by 0.5 at most. That met our own marks. It had no case like this one, with such a species on this sort of substrate, so these values' errors may be larger. The scale of Ga is set in a metallic crystal, and carries over to other materials less well. On such scales r²SCAN's binding energies of gases were off from measurements by -0.1 to +0.1 eV for Sn, -1.2 to -0.3 eV for Ti, -1.1 to -0.3 eV for Cr, +0.3 to +0.4 eV for Fe and +0.2 to +0.9 eV for Co (at most 0.3%), and no other element was tested. A distance between such a line and another element's has that error too, and shifts between like compounds should be surer. On the molecules by which we chose the PAW files, r²SCAN's shifts differed on average from those of all-electron PySCF, whose whole core relaxes, by 0.04 eV for N (1%; 8 molecules; 0.02 eV in the final-state part alone) and 0.04 eV for Ga (2%; 4 molecules; 0.29 eV in the final-state part alone). In tests on a few insulators and semiconductors, a line moved by 0.03 eV on average and 0.16 at most with the holes twice as far apart, at the same coverage (21 holes, in PBEsol); by 0.03 eV on average and 0.10 at most with a thicker slab (9 holes, in PBEsol); by 0.01 eV on average and 0.08 at most with a finer k-mesh (15 holes, in PBEsol); by 0.03 eV on average and 0.13 at most with a cutoff of 600 eV and exact projectors (9 holes, in r²SCAN). Between our thin slabs of one compound, the distance of the substrate's own lines from each other varies by up to about 0.4 eV (0.7 in SrTiO₃). No shift of a surface species from a free molecule was checked against measurements, and such a one also has the error of the face's vacuum level. The lines are for this coverage, and include the field of the species in the other cells. In three PBEsol tests outside metals, a quarter of the coverage moved a line by 0.14 to 0.37 eV, or 14 to 27% of the species' change to the vacuum level. A line also depends on its structure: bonds 0.02 Å shorter moved one molecule's Hf 4f by 0.22 eV.", "substrate": {"about": "Its own lines are of a hole on one atom near the clean slab's middle, which is only 5 Å under its outermost atoms, moved by their initial-state shifts to the mean of that element's atoms there.", "binding_energy_eV": {"Ga 2p3/2": {"r²SCAN": 1121.56, "HSE06": 1121.52, "PBEsol": 1121.49}, "N 1s": {"r²SCAN": 401.79, "HSE06": 401.79, "PBEsol": 402.08}}, "electronic_permittivity_in_the_slab's_middle_in_r²SCAN": 5.8, "change_of_the_vacuum_level_from_the_clean_face's_in_r²SCAN_eV": -0.71}, "lines": [{"line": "N 1s", "atom": "N1", "which_is": "N in H3N2, bonded to 2 H and N, and to Ga of the surface", "atoms_like_it_with_itself": 1, "bond_lengths_ang": {"H": [1.02, 1.03], "N": [1.47], "surface Ga": [2.09]}, "hydrogen_bonds": ["donated to N, 2.26 Å from the H"], "height_over_the_clean_face's_outermost_heavy_atom_ang": 1.7, "binding_energy_eV": {"r²SCAN": 405.69, "HSE06": 405.69, "PBEsol": 405.75}, "shifts": [{"from": "the substrate's own line", "eV": {"r²SCAN": 3.9, "HSE06": 3.9, "PBEsol": 3.67}, "initial-state_part_in_r²SCAN_eV": 2.42, "final-state_part_in_r²SCAN_eV": 1.48}, {"from": "free N2H4's N bonded to 2 H and N", "eV": {"r²SCAN": -0.27, "HSE06": -0.3, "PBEsol": -0.25}, "initial-state_part_in_r²SCAN_eV": 2.3, "final-state_part_in_r²SCAN_eV": -2.57}], "in_r²SCAN": {"bader_charge_without_and_with_the_hole_e": [-0.9, -1.04], "species'_gain_of_bader_electrons_with_the_hole": 0.33, "correction_for_the_hole's_images_already_included_eV": 3.34}}, {"line": "N 1s", "atom": "N2", "which_is": "N in H3N2, bonded to H and N, and to Ga of the surface", "atoms_like_it_with_itself": 1, "bond_lengths_ang": {"H": [1.02], "N": [1.47], "surface Ga": [1.94]}, "height_over_the_clean_face's_outermost_heavy_atom_ang": 1.8, "binding_energy_eV": {"r²SCAN": 403.71, "HSE06": 403.73, "PBEsol": 403.84}, "shifts": [{"from": "the substrate's own line", "eV": {"r²SCAN": 1.92, "HSE06": 1.94, "PBEsol": 1.76}, "initial-state_part_in_r²SCAN_eV": 0.53, "final-state_part_in_r²SCAN_eV": 1.39}, {"from": "free N2H4's N bonded to 2 H and N", "eV": {"r²SCAN": -2.25, "HSE06": -2.26, "PBEsol": -2.17}, "initial-state_part_in_r²SCAN_eV": 0.41, "final-state_part_in_r²SCAN_eV": -2.66}], "in_r²SCAN": {"bader_charge_without_and_with_the_hole_e": [-0.89, -0.84], "species'_gain_of_bader_electrons_with_the_hole": 0.35, "correction_for_the_hole's_images_already_included_eV": 3.34}}, {"line": "Ga 2p3/2", "atom": "Ga3", "which_is": "surface Ga bonded to 3 N, and to N of the species", "atoms_like_it_with_itself": 2, "bond_lengths_ang": {"N": [1.86, 1.93, 1.96], "species N": [2.09]}, "height_over_the_clean_face's_outermost_heavy_atom_ang": 0.0, "binding_energy_eV": {"r²SCAN": 1121.79, "HSE06": 1121.78, "PBEsol": 1121.72}, "shifts": [{"from": "the substrate's own line", "eV": {"r²SCAN": 0.23, "HSE06": 0.27, "PBEsol": 0.22}, "initial-state_part_in_r²SCAN_eV": 0.06, "final-state_part_in_r²SCAN_eV": 0.17}], "in_r²SCAN": {"bader_charge_without_and_with_the_hole_e": [1.6, 1.91], "range_of_the_like_atoms'_initial-state_shifts_from_this_one_eV": [0.0, 0.08], "correction_for_the_hole's_images_already_included_eV": 3.05}}, {"line": "N 1s", "atom": "N4", "which_is": "surface N bonded to H and 3 Ga", "atoms_like_it_with_itself": 1, "bond_lengths_ang": {"H": [1.02], "Ga": [1.94, 1.95, 1.96]}, "height_over_the_clean_face's_outermost_heavy_atom_ang": 0.0, "binding_energy_eV": {"r²SCAN": 402.69, "HSE06": 402.69, "PBEsol": 402.88}, "shifts": [{"from": "the substrate's own line", "eV": {"r²SCAN": 0.9, "HSE06": 0.9, "PBEsol": 0.8}, "initial-state_part_in_r²SCAN_eV": 0.18, "final-state_part_in_r²SCAN_eV": 0.72}], "in_r²SCAN": {"bader_charge_without_and_with_the_hole_e": [-1.49, -1.32], "correction_for_the_hole's_images_already_included_eV": 3.05}}], "agreement_of_the_functionals": {"shifts_whose_sign_they_agree_on": 6, "shifts_whose_sign_they_disagree_on": 0, "their_mean_span": "0.12 eV, or 8% of the shifts' mean size"}, "clean_face's_top_atoms'_binding_energies_in_r²SCAN_eV": ["N bonded to 3 Ga, 0.0 Å deep: 400.98", "Ga bonded to 3 N, 0.3 Å deep: 1122.21", "Ga bonded to 4 N, 0.8 Å deep: 1121.22", "N bonded to 4 Ga, 0.9 Å deep: 402.21"], "structure": {"about": "In Å, with z along the outward normal. The atoms with lines are numbered, and the rest of the species and the slab's nearest atoms follow.", "cell_ang": [[10.845, 0.0, 0.0], [-4.937, 9.095, 0.0], [0.0, 0.0, 22.0]], "atoms": ["N1 0.00 0.00 0.00", "N2 -1.40 -0.45 0.09", "Ga3 0.33 1.11 -1.74", "N4 -3.25 1.24 -1.72", "H -1.36 -1.39 0.48", "H 0.66 -0.79 -0.10", "H 0.21 0.50 0.86", "H -3.36 1.50 -0.74", "N -0.50 2.77 -1.66", "N -0.63 -0.25 -2.70", "Ga -4.99 1.03 -2.53", "Ga -2.23 -0.44 -1.66", "Ga -2.12 2.59 -2.56", "N 2.12 1.24 -2.52", "N -8.89 -1.77 -1.66", "Ga 6.19 7.14 -2.56", "N 5.11 5.83 -1.70", "Ga 0.60 4.06 -2.46", "N -3.40 -1.75 -2.52", "N -4.66 0.51 -4.40", "Ga -0.96 0.32 -4.48", "N -1.89 2.03 -4.43", "Ga 1.81 1.82 -4.42", "N 4.95 2.76 -2.56", "N 7.74 4.27 -2.58", "N -6.06 -0.25 -1.66", "Ga -7.77 -0.45 -2.46", "Ga 3.15 2.72 -1.94", "Ga 5.95 4.26 -1.98"]}, "run_times": ["the ground state of a slab in VASP, in PBEsol and then r²SCAN and then HSE06, with its answer to a field (102 atoms): 2,026 s on 16 vCPUs (AMD EPYC).", "a core hole of a slab in VASP, in PBEsol and then r²SCAN and then HSE06, 4 runs (102 atoms): 1,026 to 1,339 s each on 16 vCPUs (AMD EPYC, Intel Xeon)."]}